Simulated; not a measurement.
{"formula": "Ca2Au3InGe4", "space_group": "P-4m2", "property": "electric field gradients and quadrupole couplings", "method": {"name": "r²SCAN", "program": "dft", "known_error": "These runs use's own PAW data, which differ from the ground state's."}, "notes": ["The gradients are for atoms at rest. Vzz is the tensor's principal value of largest size. A coupling is the size of eQVzz/h, for the isotope's tabulated quadrupole moment Q (Stone, IAEA, INDC(NDS)-0833, 2021). A site's number counts its element's sites in the structure's order.", "Spin–orbit coupling is left out, which can move the gradients at and beside Au and In. In our tests it moved some heavy elements' by next to nothing, and Bi's in Bi₂Se₃ by over half."], "caution": "Some of these results are doubtful; see the notes after them.", "structure": {"cell": {"a": 4.295, "c": 11.438}, "sites": [["Ca", "2g", 0, 0.5, 0.2566], ["Au", "1a", 0, 0, 0], ["Au", "2g", 0, 0.5, 0.6367], ["In", "1b", 0.5, 0.5, 0], ["Ge", "1c", 0.5, 0.5, 0.5], ["Ge", "1d", 0, 0, 0.5], ["Ge", "2g", 0, 0.5, 0.853]], "relaxed_in": "r²SCAN", "starting_structure": "a guess, made by putting other elements into a known structure and scaling its cell"}, "values": {"sites": {"Ca": {"Vzz_1e21_V_per_m2": 1.54, "asymmetry": 0.07, "isotope": "43Ca", "quadrupole_coupling_size_MHz": 1.52, "highest_NQR_line_MHz": 0.326}, "Au1": {"Vzz_1e21_V_per_m2": -9.66, "asymmetry": 0.0, "Vzz_axis": "along c", "isotope": "197Au", "quadrupole_coupling_size_MHz": 128, "highest_NQR_line_MHz": 63.9}, "Au2": {"Vzz_1e21_V_per_m2": -12.9, "asymmetry": 0.17, "Vzz_axis": "along c (towards a neighbouring Ge)", "isotope": "197Au", "quadrupole_coupling_size_MHz": 171, "highest_NQR_line_MHz": 85.8}, "In": {"Vzz_1e21_V_per_m2": -7.39, "asymmetry": 0.0, "isotope": "115In", "quadrupole_coupling_size_MHz": 138, "highest_NQR_line_MHz": 23.0}, "Ge1": {"Vzz_1e21_V_per_m2": -8.97, "asymmetry": 0.0, "isotope": "73Ge", "quadrupole_coupling_size_MHz": 42.5, "highest_NQR_line_MHz": 7.09}, "Ge2": {"Vzz_1e21_V_per_m2": -9.03, "asymmetry": 0.0, "isotope": "73Ge", "quadrupole_coupling_size_MHz": 42.8, "highest_NQR_line_MHz": 7.13}, "Ge3": {"Vzz_1e21_V_per_m2": -3.35, "asymmetry": 0.66, "isotope": "73Ge", "quadrupole_coupling_size_MHz": 15.9, "highest_NQR_line_MHz": 2.55}}}, "ground_state": {"method": "r²SCAN", "program": "dft", "energy_above_hull_meV_per_atom": 96, "magnetic_order": "none"}, "notes_on_the_results": {"notes": ["By Löwdin's projections in the DFT code, Au1's d orbitals hold 9.64 electrons, and dxy + dx²−y² − (dxz + dyz)/2 − dz² is +0.02, with z along the axis of Vzz; Au2's d orbitals hold 9.56 electrons, and dxy + dx²−y² − (dxz + dyz)/2 − dz² is +0.03, with z along the axis of Vzz. These counts move charge from anions to cations, so they compare only between sites with like neighbours, and to about 0.03 electron. A positive imbalance makes Vzz more positive, but uneven p orbitals, which aren't counted, often outweigh it.", "The gradient at Au1 and Au2 is less sure than the known error says. Those of linear gold(I) were 11 to 38% too small, and those of square-planar gold(III) up to 1.9 mm/s off, most of all where the measured one is near zero.", "At Ca, In, Ge1, Ge2 and Ge3, a coarser mesh of k-points may change the gradient by up to a quarter, or by 0.04 × 10²¹ V/m² where it is small."]}, "run_times": {"this_property": ["r²SCAN single point with electric field gradients (10 atoms, 1,960 k-points): 63 s on 4 vCPUs (Intel Xeon).", "r²SCAN single point with electric field gradients on a coarser k-mesh as a check (10 atoms, 968 k-points): 39 s on 4 vCPUs (Intel Xeon).", "r²SCAN single point (10 atoms, 384 k-points): 37 s on 4 vCPUs (AMD EPYC).", "Together these used 9.3 vCPU-minutes."]}}